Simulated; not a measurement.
{"formula": "BiPdSe", "space_group": "P2_13", "property": "band gap", "method": {"name": "HSE06, without phonons or spin–orbit coupling, but for the values that name the coupling", "program": "dft", "known_error": "In our tests HSE06 closed several narrow gaps, of up to 0.3 eV, and an optical one of 0.75 eV. A zero can also be false where the real crystal has a lower symmetry."}, "notes": ["The calculation keeps the crystal's symmetry, so it could miss a gap that needs orbitals or charges to order, or atoms to pair."], "values": {"band_gap_eV": 0.0, "band_gap_with_spin_orbit_eV": 0.0}, "measured": ["Measured: band gap 0 eV (a metal, no gap)."], "structure": {"cell": {"a": 6.497}, "sites": [["Bi", "4a", 0.3719, 0.3719, 0.3719], ["Pd", "4a", 0.0105, 0.0105, 0.0105], ["Se", "4a", 0.6184, 0.6184, 0.6184]], "relaxed_in": "r²SCAN", "starting_structure": "a calculated one from the Materials Project"}, "ground_state": {"method": "r²SCAN", "program": "dft", "energy_above_hull_meV_per_atom": 0, "band_gap_eV": 0.0, "band_gap_with_spin_orbit_eV": 0.0, "magnetic_order": "none"}, "notes_on_the_results": {"notes": ["When HSE06 is made self-consistent with spin–orbit coupling, there is still no gap."]}, "run_times": {"this_property": ["HSE06 single point with band energies (12 atoms, 54 k-points, bands at 3 k-points): 66 s on 16 vCPUs (AMD EPYC).", "HSE06 single point (12 atoms, 54 k-points): 36 s on 16 vCPUs (AMD EPYC).", "r²SCAN+SOC single point with band energies (12 atoms, 5×5×5 k-mesh, with a search for the band edges over many further k-points): 22 s on 16 vCPUs (AMD EPYC).", "HSE06+SOC single point with band energies (12 atoms, 54 k-points, bands at 2 k-points): 5.5 min on 32 vCPUs (AMD EPYC).", "Together these used 3.5 vCPU-hours."]}}